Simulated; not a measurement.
{"title": "SnCl₂(g) + H* → SnHCl₂*, at a surface Si atom on H-covered Si(110)", "sort": "insertion in a surface bond", "process": "epitaxy on Si from the vapour, or its doping, pretreatment or contamination", "equation": "SnCl₂(g) + H* → SnHCl₂*", "surface": "H-covered Si(110): unreconstructed. Each dangling bond bears H. The site is a surface Si atom. In the equation, * marks a group on the surface.", "molecules": ["tin dichloride"], "series": [{"series": "insertion in a surface bond, as the reaction changes (crystal: Si; face: (110); cover of the other sites: H; at a surface Si atom)", "what_changes": "the reaction", "here": "SnCl₂(g) + H* → SnHCl₂*"}, {"series": "insertion in a surface bond, as the face changes (reaction: SnCl₂(g) + H* → SnHCl₂*; crystal: Si; cover of the other sites: H; at a surface Si atom)", "what_changes": "the face", "here": "(110)"}, {"series": "insertion in a surface bond, as the crystal changes (reaction: SnCl₂(g) + H* → SnHCl₂*; face: (110); cover of the other sites: H)", "what_changes": "the crystal", "here": "Si, at a surface Si atom"}], "method": {"slab": "The slab has 5 atomic layers, and was built at the bulk's r²SCAN+rVV10 lattice constants. Its lowest layer is held, as is the underside's ending of H. The top's reconstruction and cover were chosen, and weren't tested against others. For this record DFT relaxed all but the 24 held atoms of the slab's 84 (Si₆₀H₂₄), in a periodic cell of 11.53 by 10.87 Å at 90° (1.25 nm²) that is 25 Å high. Any DFT that went into making the slab beforehand, as for its lattice constants, was done in our DFT code, another plane-wave PAW code.", "dft": "Plane-wave PAW DFT in VASP 6.6.1, with a cutoff of 500 eV, a 2×2 mesh of k-points shifted from Γ by 0.5 and 0.5 of a step, Gaussian smearing of 0.02 eV and a dipole correction. Each gas is one molecule in a box, at the same cutoff. The PAW datasets are VASP's Cl_h, H_GW, Si and Sn_d, whose projectors are applied in real space on slabs. Structures were converged on r²SCAN+rVV10's own forces, to 0.03 eV/Å unless a doubt says otherwise, by our optimiser, in which a learned potential only chooses the next point. Each energy is then a single point from a fresh start, with its total moment held at a whole number. Where a closed shell on a slab had orbitals that polarise easily, or a narrow gap, a start with opposed moments was tried too, and a triplet if that won, if the gap was narrow or, in r²SCAN+rVV10, if one atom had filled and empty levels close together. A molecule with a small gap was tried at other total moments. Other methods began from r²SCAN+rVV10's moments, and on a slab kept an open shell's total. The lowest state is given, and that search can miss a lower one. The values in HSE06-D3(BJ), rev-vdW-DF2 and RPBE are such single points on r²SCAN+rVV10's structures, and not those methods' own minima or saddles. RPBE has no dispersion term, so can put a state that dispersion binds, as it does a large adsorbed molecule, far too high. Short launches in RPBE start each run, seed its spins, and print the charges of r²SCAN+rVV10's orbitals, which they then hold still. Their energies and forces, of which VASP can warn, aren't used.", "search": "Paths were searched with the potential PET-MAD (PET-MAD-S 1.6, learned from r²SCAN without spin), with D3(BJ) added. From 1 choice of reacting atoms it relaxed 104 poses with the bonds half made, tried to climb from 11 of them to saddles, and drove the bonds from 10 other starts, and found 17 paths, repeats included. 3 of the lowest paths were then tried in DFT. The record gives one that runs downhill from the gas if there is one, and otherwise the lowest, preferring those without side reactions. Each saddle has a negative curvature in DFT, and was followed down on both sides. A lower path, or another reaction altogether, may exist. Any barrier between the gas and the path's start wasn't searched for in DFT.", "clusters": "A value “on a cluster” is the slab's in HSE06-D3(BJ), plus the named method's less HSE06-D3(BJ)'s on H10Cl2Si4Sn, which is cut from each structure around the reacting atoms, with H on its 7 cut bonds. A gas is its own cluster. Those runs are PySCF's, all-electron and scalar-relativistic (X2C), with density fitting and no counterpoise correction. The functionals are in x2c-TZVPPall with added diffuse functions, and the VV10 and rVV10 terms are evaluated on densities that were converged without them. CCSD(T) is on restricted Hartree–Fock orbitals in x2c-TZVPPall, with a frozen core, and without the empty natural orbitals that MP2 and HSE06 hardly fill. MP2 adds those orbitals and the step to x2c-QZVPPall with diffuse functions, without extrapolating. Whatever the cluster leaves out, such as most of a molecule's binding by dispersion, stays the hybrid's. As a test of the cut, the change from r²SCAN+rVV10 to HSE06-D3(BJ) in the barrier differs by 0.01 eV between cluster and slab, or 1% of that value. In six other cases, ωB97M-V's values on a cluster lay a mean 0.07 eV (6%) from its values on the whole slab in our DFT code, mostly binding more, and 0.19 eV (25%) for one adsorption.", "zero_point_terms": "They are harmonic, from the vibrations of 10 atoms at and around the reacting bonds, with all the others held. Each is for r²SCAN+rVV10's own states, and needn't suit a method whose value is between others. DFT's are from central differences of 0.03 Å, which soften the turning of an X–H, so that a free H₂'s or HF's reads up to about 200i cm⁻¹. "}, "known_errors": ["This sort of step hasn't been checked against measurements. Where 17 of our saddles' energies from the gas were set against experiments, mostly for small molecules on silicon and metals, r²SCAN+rVV10 was off by 0.38 eV on average (70% of their mean size), and too low in 16. On the same structures the error was 0.30 eV (55%) in rev-vdW-DF2, 0.28 eV (51%) in RPBE. These checks, and any counts of repeated searches, are from calculations in our DFT code, another code. On our DFT code's structures for 81 cases, VASP's barriers and energies differed from that code's by a mean 0.016 eV in r²SCAN+rVV10 (1.4% of their mean size), by 0.009 eV or less in HSE06-D3(BJ) and RPBE (under 1%), and by 0.031 eV in rev-vdW-DF2 (3%). In the 38 quickest of 64 cases that were repeated whole, r²SCAN+rVV10's values differed by a median 0.013 eV (1%). But three of those searches ended with another path or site, and had values up to fourfold, or 1.5 eV, apart.", "In 94 random steps of this kind, a second search with two to four times the tries found a path more than 0.1 eV lower, or one with no barrier, in 6, where barriers averaged 1.0 eV. Six slower ones hadn't ended, and neither search can find a mechanism that wasn't among its routes.", "In our DFT code, a finer k-mesh moved barriers and reaction energies by under 0.01 eV on average (under 1%), and by 0.17 eV at most.", "Energies are electronic ones, extrapolated to no smearing, with no zero-point, thermal or entropy terms and no spin–orbit coupling. They hold for this slab and coverage, and the slab's size wasn't varied for this case."], "reacting_bonds": {"site_and_mechanism": "the Sn atom enters the Si–H bond", "bonds_to_form": ["Sn85–Si5", "Sn85–H83"], "bonds_to_break": ["Si5–H83"]}, "outcome": "One saddle was found on the path.", "values": [{"quantity": "barrier", "definition": "The energy of the saddle less that of the adsorbed complex. The path itself starts 0.05 eV above the latter, and no barrier between those two was calculated.", "eV": {"r²SCAN+rVV10": 1.65, "CCSD(T) on a cluster": 1.76, "HSE06-D3(BJ)": 1.68, "rev-vdW-DF2": 1.68, "RPBE": 1.86, "ωB97M-V on a cluster": 1.78}, "agreement": "The slab's 3 methods with dispersion span 0.03 eV, or 2% of r²SCAN+rVV10's value.", "zero_point_term_to_add_eV": {"r²SCAN+rVV10": -0.05}}, {"quantity": "saddle's energy from the gas", "definition": "The energy of the saddle less that of the reactants apart. It's negative where the saddle lies below the gas's level.", "eV": {"r²SCAN+rVV10": 1.07, "CCSD(T) on a cluster": 1.13, "HSE06-D3(BJ)": 0.94, "rev-vdW-DF2": 1.11, "RPBE": 1.94, "ωB97M-V on a cluster": 1.13}, "agreement": "The slab's 3 methods with dispersion agree on the sign, and span 0.17 eV, or 16% of r²SCAN+rVV10's value. RPBE, without dispersion, has the same sign as r²SCAN+rVV10.", "zero_point_term_to_add_eV": {"r²SCAN+rVV10": -0.05}}, {"quantity": "reverse barrier", "definition": "The energy of the saddle less that of the path's end.", "eV": {"r²SCAN+rVV10": 1.54, "CCSD(T) on a cluster": 1.62, "HSE06-D3(BJ)": 1.6, "rev-vdW-DF2": 1.37, "RPBE": 1.49, "ωB97M-V on a cluster": 1.65}, "agreement": "The slab's 3 methods with dispersion span 0.23 eV, or 15% of r²SCAN+rVV10's value.", "zero_point_term_to_add_eV": {"r²SCAN+rVV10": -0.06}}, {"quantity": "largest rise", "definition": "Each method's own largest rise from one state to a later one, between the reactants and the products, among the states that it calculated. In r²SCAN+rVV10 it's from the adsorbed complex to the saddle.", "eV": {"r²SCAN+rVV10": 1.65, "CCSD(T) on a cluster": 1.76, "HSE06-D3(BJ)": 1.68, "rev-vdW-DF2": 1.68, "RPBE": 1.94, "ωB97M-V on a cluster": 1.78}, "agreement": "The slab's 3 methods with dispersion span 0.03 eV, or 2% of r²SCAN+rVV10's value.", "zero_point_term_to_add_eV": {"r²SCAN+rVV10": -0.05}}, {"quantity": "adsorption energy", "definition": "The energy of the adsorbed complex less that of the reactants apart. It's negative where the gas binds, before it reacts. Only places near the reacting sites were searched.", "eV": {"r²SCAN+rVV10": -0.58, "CCSD(T) on a cluster": -0.63, "HSE06-D3(BJ)": -0.74, "rev-vdW-DF2": -0.57, "RPBE": 0.08, "ωB97M-V on a cluster": -0.65}, "agreement": "The slab's 3 methods with dispersion agree on the sign, and span 0.17 eV, or 29% of r²SCAN+rVV10's value. RPBE, without dispersion, has the opposite sign to r²SCAN+rVV10.", "zero_point_term_to_add_eV": {"r²SCAN+rVV10": 0.0}}, {"quantity": "reaction energy", "definition": "The energy of the path's end less that of the reactants apart. It's negative where the step releases energy. The product is the minimum in which this path ends, and may not be the lowest.", "eV": {"r²SCAN+rVV10": -0.47, "CCSD(T) on a cluster": -0.49, "HSE06-D3(BJ)": -0.66, "rev-vdW-DF2": -0.26, "RPBE": 0.45, "ωB97M-V on a cluster": -0.53}, "agreement": "The slab's 3 methods with dispersion agree on the sign, and span 0.40 eV, or 85% of r²SCAN+rVV10's value. RPBE, without dispersion, has the opposite sign to r²SCAN+rVV10.", "zero_point_term_to_add_eV": {"r²SCAN+rVV10": 0.01}}], "rate_constants": {"about": "log₁₀ of rates in s⁻¹ over one saddle at one site, by harmonic transition-state theory. Each takes its method's energies, and r²SCAN+rVV10's quantum vibrations of the atoms that the zero-point terms cover, with those under 50 cm⁻¹ raised to that. The spread is that of the methods with dispersion. It isn't the whole error, since tunnelling, other paths, anharmonic motion and the other atoms' entropy are left out. None is given where a barrier is too low for the theory, or from a molecule that the method binds by under 3kT. They haven't been checked against measurements, and aren't rates of growth or etching.", "tables": [{"of": "From the gas over the saddle. It's for a free site and an ideal gas at 1 Torr, and holds while adsorbed molecules mostly desorb again. None is given where they would mostly fill the site.", "rates": [{"celsius": 400, "log10_per_second": {"r²SCAN+rVV10": -7.0, "CCSD(T) on a cluster": -7.5, "HSE06-D3(BJ)": -6.0, "rev-vdW-DF2": -7.3, "RPBE": -13.5, "ωB97M-V on a cluster": -7.5}, "spread_in_decades": 1.5}, {"celsius": 600, "log10_per_second": {"r²SCAN+rVV10": -5.0, "CCSD(T) on a cluster": -5.4, "HSE06-D3(BJ)": -4.3, "rev-vdW-DF2": -5.3, "RPBE": -10.1, "ωB97M-V on a cluster": -5.4}, "spread_in_decades": 1.1}, {"celsius": 800, "log10_per_second": {"r²SCAN+rVV10": -3.7, "CCSD(T) on a cluster": -4.0, "HSE06-D3(BJ)": -3.1, "rev-vdW-DF2": -3.9, "RPBE": -7.8, "ωB97M-V on a cluster": -4.0}, "spread_in_decades": 0.9}, {"celsius": 1000, "log10_per_second": {"r²SCAN+rVV10": -2.8, "CCSD(T) on a cluster": -3.1, "HSE06-D3(BJ)": -2.3, "rev-vdW-DF2": -3.0, "RPBE": -6.3, "ωB97M-V on a cluster": -3.1}, "spread_in_decades": 0.8}]}, {"of": "From the adsorbed complex over the saddle. The molecule can desorb instead, so this doesn't rank gases by how readily they react.", "rates": [{"celsius": 400, "log10_per_second": {"r²SCAN+rVV10": 0.4, "CCSD(T) on a cluster": -0.4, "HSE06-D3(BJ)": 0.2, "rev-vdW-DF2": 0.2, "RPBE": null, "ωB97M-V on a cluster": -0.5}, "spread_in_decades": 0.9}, {"celsius": 600, "log10_per_second": {"r²SCAN+rVV10": 3.2, "CCSD(T) on a cluster": 2.6, "HSE06-D3(BJ)": 3.0, "rev-vdW-DF2": 3.0, "RPBE": null, "ωB97M-V on a cluster": 2.5}, "spread_in_decades": 0.7}, {"celsius": 800, "log10_per_second": {"r²SCAN+rVV10": 5.0, "CCSD(T) on a cluster": 4.4, "HSE06-D3(BJ)": 4.8, "rev-vdW-DF2": 4.8, "RPBE": null, "ωB97M-V on a cluster": 4.4}, "spread_in_decades": 0.6}, {"celsius": 1000, "log10_per_second": {"r²SCAN+rVV10": 6.2, "CCSD(T) on a cluster": 5.7, "HSE06-D3(BJ)": 6.0, "rev-vdW-DF2": 6.0, "RPBE": null, "ωB97M-V on a cluster": 5.7}, "spread_in_decades": 0.5}]}, {"of": "Backwards from the path's end over the saddle.", "rates": [{"celsius": 400, "log10_per_second": {"r²SCAN+rVV10": 1.7, "CCSD(T) on a cluster": 1.1, "HSE06-D3(BJ)": 1.2, "rev-vdW-DF2": 3.0, "RPBE": 2.1, "ωB97M-V on a cluster": 0.8}, "spread_in_decades": 2.2}, {"celsius": 600, "log10_per_second": {"r²SCAN+rVV10": 4.3, "CCSD(T) on a cluster": 3.8, "HSE06-D3(BJ)": 3.9, "rev-vdW-DF2": 5.3, "RPBE": 4.6, "ωB97M-V on a cluster": 3.6}, "spread_in_decades": 1.7}, {"celsius": 800, "log10_per_second": {"r²SCAN+rVV10": 5.9, "CCSD(T) on a cluster": 5.5, "HSE06-D3(BJ)": 5.6, "rev-vdW-DF2": 6.7, "RPBE": 6.1, "ωB97M-V on a cluster": 5.4}, "spread_in_decades": 1.3}, {"celsius": 1000, "log10_per_second": {"r²SCAN+rVV10": 7.0, "CCSD(T) on a cluster": 6.7, "HSE06-D3(BJ)": 6.8, "rev-vdW-DF2": 7.7, "RPBE": 7.2, "ωB97M-V on a cluster": 6.6}, "spread_in_decades": 1.1}]}]}, "notes": ["HSE06-D3(BJ)'s exact exchange is on VASP's coarser grid (PRECFOCK = Fast). "], "states": {"about": "All of these are r²SCAN+rVV10's, unless a key names another method. An atom's number is its place in the cell, and a bonded neighbour is any atom within about 1.3 times the sum of the covalent radii, which at a saddle can be a mere contact. Energies count from the surface before the step, with any arriving gas far away. An imaginary wavenumber is from DFT's curvature along a direction that the optimiser's model gave, so its size is roughly a lower limit. Stiff vibrations are the harmonic ones above 1300 cm⁻¹, of the atoms around the reacting bonds alone. A slab's gap and edges are those of the whole thin slab at its k-points, surface states and underside included, so they aren't the material's own. Those points omit Γ, so they can overstate even the slab's gap, and serve only to compare states. Where a molecule has no bound empty level, its LUMO is a state of its box. The dipole is the whole cell's, and is positive where its positive end is on top. Bader's charges are left out where their basins were doubtful, and on a slab with covalent bonds between like atoms, where their signs can mislead. Hirshfeld's are on another scale, and are usually several times smaller. ", "in_order": [{"state": "the surface before the step", "is": "a minimum", "lengths_Å": {"Si5–H83": 1.49}, "stiff_vibrations_per_cm": [2144, 2146, 2150], "bonded_neighbours_Å": {"Si5": "H83 1.49, Si2 2.34, Si3 2.34, Si17 2.35", "H83": "Si5 1.49"}, "hirshfeld_charges_e": {"Si5": 0.07, "H83": -0.07}, "gap_eV": {"r²SCAN+rVV10": 2.07, "HSE06-D3(BJ)": 2.51}, "band_edges_from_the_vacuum_eV": {"r²SCAN+rVV10": {"highest_filled": -5.3, "lowest_empty": -3.23}, "HSE06-D3(BJ)": {"highest_filled": -5.53, "lowest_empty": -3.03}}, "dipole_e_Å": 0.0}, {"state": "the arriving gas", "is": "a molecule of SnCl₂", "bonded_neighbours_Å": {"Sn85": "Cl87 2.37, Cl86 2.37"}, "hirshfeld_charges_e": {"Sn85": 0.47}, "homo_lumo_gap_eV": {"r²SCAN+rVV10": 3.51, "HSE06-D3(BJ)": 4.14}}, {"state": "the adsorbed complex", "is": "a minimum off the path, the lowest that was found with the gas whole, which may lie at another site", "energy_eV": -0.58, "lengths_Å": {"Sn85–H83": 2.19, "Sn85–Si5": 3.63}, "stiff_vibrations_per_cm": [1882, 2176, 2178], "bonded_neighbours_Å": {"Si5": "H83 1.54, Si3 2.34, Si2 2.34, Si17 2.34", "H83": "Si5 1.54, Sn85 2.19", "Sn85": "H83 2.19, Cl86 2.40, Cl87 2.40"}, "hirshfeld_charges_e": {"Si5": 0.08, "H83": -0.09, "Sn85": 0.42}, "gap_eV": {"r²SCAN+rVV10": 2.04, "HSE06-D3(BJ)": 2.47}, "dipole_e_Å": -0.36}, {"state": "the path's start", "is": "a minimum", "energy_eV": -0.53, "lengths_Å": {"Sn85–Si5": 3.57, "Sn85–H83": 2.26, "Si5–H83": 1.53}}, {"state": "the saddle", "is": "a saddle", "energy_eV": 1.07, "lengths_Å": {"Sn85–Si5": 2.64, "Sn85–H83": 1.87, "Si5–H83": 2.2}, "angles_deg": {"H83–Si5–Sn85": 44, "Si5–H83–Sn85": 80}, "imaginary_wavenumber_per_cm": 335, "stiff_vibrations_per_cm": [1412, 2156, 2177], "bonded_neighbours_Å": {"Si5": "Si2 2.34, Si3 2.35, Si17 2.35, Sn85 2.64", "H83": "Sn85 1.87", "Sn85": "H83 1.87, Cl87 2.36, Cl86 2.37, Si5 2.64"}, "hirshfeld_charges_e": {"Si5": 0.07, "H83": -0.11, "Sn85": 0.32}, "gap_eV": {"r²SCAN+rVV10": 1.47, "HSE06-D3(BJ)": 1.91}, "dipole_e_Å": -0.55}, {"state": "the path's end", "is": "a minimum", "energy_eV": -0.47, "lengths_Å": {"Sn85–Si5": 2.6, "Sn85–H83": 1.71, "Si5–H83": 3.94}, "stiff_vibrations_per_cm": [1909, 2167, 2169], "bonded_neighbours_Å": {"Si5": "Si2 2.35, Si3 2.35, Si17 2.35, Sn85 2.60", "H83": "Sn85 1.71", "Sn85": "H83 1.71, Cl87 2.35, Cl86 2.35, Si5 2.60"}, "hirshfeld_charges_e": {"Si5": 0.0, "H83": -0.06, "Sn85": 0.4}, "gap_eV": {"r²SCAN+rVV10": 2.06, "HSE06-D3(BJ)": 2.49}, "dipole_e_Å": -0.52}]}, "structures": {"about": "Positions in Å of the reacting groups and the atoms that hold them, with the vacuum along +z. The slab is periodic in its plane, so two bonded atoms may be printed a cell apart. The minima and saddles are r²SCAN+rVV10's.", "the path's start": "Si2 3.83 1.37 14.87; Si3 7.70 1.37 14.89; Si5 5.77 2.69 14.79; Si17 5.77 4.10 12.92; H83 5.74 3.65 15.99; Sn85 5.25 3.62 18.20; Cl86 7.47 2.73 18.43; Cl87 5.86 5.94 18.36", "the saddle": "Si2 3.81 1.32 14.84; Si3 7.72 1.31 14.88; Si5 5.77 2.60 14.79; Si17 5.78 4.11 12.98; H83 7.03 4.12 15.77; Sn85 5.93 3.64 17.21; Cl86 7.69 2.66 18.45; Cl87 5.79 5.79 18.18", "the path's end": "Si2 3.83 1.36 14.88; Si3 7.70 1.37 14.88; Si5 5.76 2.69 14.86; Si17 5.76 4.10 12.97; H83 5.72 5.51 17.61; Sn85 5.76 3.86 17.19; Cl86 7.64 3.01 18.33; Cl87 3.94 2.92 18.35"}, "run_times": ["relaxations with the learned potential PET-MAD and D3(BJ) (84 atoms): 26 s on 8 vCPUs (AMD EPYC).", "search for the step's paths with the learned potential PET-MAD and D3(BJ) (87 atoms): 801 s on 16 vCPUs (AMD EPYC).", "single points of a molecule or a capped cluster in HSE06-D3(BJ), ωB97M-V, r²SCAN+rVV10, in a triple-zeta basis, in PySCF, 5 runs (3 to 17 atoms): 37 to 223 s each on 8 vCPUs (AMD EPYC, Intel Xeon).", "CCSD(T) of a molecule or a capped cluster in a triple-zeta basis, with MP2 in a quadruple-zeta one, in PySCF, 2 runs (3 to 14 atoms): 41 to 111 s each on 8 vCPUs (AMD EPYC, Intel Xeon).", "CCSD(T) of a molecule or a capped cluster in a triple-zeta basis, with MP2 in a quadruple-zeta one, in PySCF, 3 runs (17 atoms): 622 to 849 s each on 16 vCPUs (AMD EPYC, Intel Xeon)."]}